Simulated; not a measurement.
{"formula": "Ba4As2Se", "space_group": "Fd-3m", "property": "Bader charges", "method": {"name": "r²SCAN+rVV10, with Bader's analysis of the density", "program": "our DFT code", "known_error": "In our tests on over 100 crystals, our DFT code's and VASP's mean charges of an element differed by 0.01 e in the median, and by about 0.3 e at most, in perchlorates, where our DFT code's match a calculation with all the electrons."}, "notes": ["A Bader charge is not an oxidation state: in a salt it's usually smaller, and in an alloy it also counts how the atoms share the space.", "Our own script averages the atoms' charges, and gives any maximum of the density on a bond between two like atoms of a non-metal or metalloid to those atoms.", "The remaining notes are on the crystal's structure and ground state.", "The gap in r²SCAN+rVV10 is typically 20 to 30% too narrow, by our tests."], "values": {"mean_charges_e": {"Ba": 1.33, "As": -1.91, "Se": -1.51}, "mean_basin_volumes_Å3": {"Ba": 35.4, "As": 53.0, "Se": 63.3}}, "structure": {"origin_choice": 2, "cell": {"a": 13.628}, "sites": [["Ba", "32e", 0.2384, 0.2384, 0.2384], ["As", "16c", 0, 0, 0], ["Se", "8b", 0.375, 0.375, 0.375]], "relaxed_in": "r²SCAN+rVV10", "starting_structure": "a calculated one from the Alexandria database"}, "ground_state": {"method": "r²SCAN+rVV10", "program": "our DFT code", "energy_above_hull_meV_per_atom": 126, "magnetic_order": "none"}, "run_times": {"this_property": ["Our DFT code, r²SCAN+rVV10 single point with Bader charges (14 atoms, 4×4×4 k-mesh): 34 s on 4 vCPUs (AMD EPYC)."]}}